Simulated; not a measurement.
{"material": "amorphous In₅₃Sn₄₇ oxide", "family": "amorphous oxide semiconductors", "design": {"base": "In", "second": "Sn", "second_percent": 47, "third": null, "third_percent": 0, "fourth": null, "fourth_percent": 0}, "nominal_atomic_percent": {"In": 19.38, "O": 63.44, "Sn": 17.18}, "method": "One cell of this glass, which learned potentials quenched from the melt and DFT then relaxed. One cell's values scatter about the glass's. Springs kept the hot anions from pairing. So fast a quench leaves more disorder than a real glass has, and the composition may really crystallise or unmix. VASP then calculated the cells in r²SCAN+rVV10 at one k-point, without spin. A cell counts as relaxed if no force is over 0.15 eV/Å. A learned potential proposes how the ions follow a strain or a field, and directions in which it slides are pinned. That can leave one cell's modulus a fifth too high. The moduli are Voigt's averages, an upper bound. Neighbours are counted within 1.32 times the cation's usual distance to its three nearest anions, and their means are over the cations. The mean bond length averages each kind of bond's median. The formation energy is from the elements' crystals and molecules, whose runs had their own cutoff and k-meshes, with no correction. The electrons' responses are plain r²SCAN's. The spectrum is of independent electrons on a finer mesh, with the empty bands raised by HSE06's shift. Tauc's line is fitted where α is 30,000 to 200,000 per cm, and no gap is given where it ends well below the cells' lowest transitions. The index is at 633 nm, from ε∞ in a finite field, with that spectrum's dispersion.", "check_against_measurements": {"summary": "Against measurements on dense films and bulk glasses of oxides and oxynitrides, this method's mean error, and its root-mean-square error in a change, were: density 1% low and 5% (45 cases); Young's modulus 18% low and 21% (29 cases); index 1% high and 3% (34 cases); dielectric constant κ 3% low and 37% (76 cases); Tauc gap 13% low and 23% (31 cases, and 1 with no value). Over amorphous materials of all sorts, they were 1% high and 2% for 50 bond lengths, and 1% high and 13% for 53 coordination numbers. No formation energy or thermal conductivity was compared.", "properties": {"density": {"bar": "met", "least_change_taken_as_resolved": "12%"}, "Young's modulus": {"bar": "missed, with an error in a change of 21% (23% among films), against a bar of 11% and 64% for predicting no change", "least_change_taken_as_resolved": "26%"}, "refractive index": {"bar": "missed, with an error in a change of 4.1% among films, against a bar of 3.5% and 19% for predicting no change", "least_change_taken_as_resolved": "7%"}, "dielectric constant κ": {"bar": "missed, with an error in a change of 37% (45% among films), against a bar of 15% and 90% for predicting no change", "least_change_taken_as_resolved": "57%"}, "mean bond length": {"bar": "missed, with an error in a change of 2.7% among films, against a bar of 2% and 22% for predicting no change", "least_change_taken_as_resolved": "4%"}, "mean coordination number": {"bar": "missed, with an error in a change of 13% (15% among films), against a bar of 10% and 69% for predicting no change", "least_change_taken_as_resolved": "17%"}}}, "atoms_in_the_cell": {"In": 20, "O": 64, "Sn": 17}, "density_g_per_cm3": 6.641, "youngs_modulus_gpa": 111.468, "mean_coordination": 5.784, "mean_bond_length_angstrom": 2.118, "formation_energy_ev_per_atom": -1.759, "bulk_modulus_gpa": 100.571, "shear_modulus_gpa": 42.375, "failures": [], "structure_from_the_learned_potential": {"cubic_cell_side_angstrom": 11.038, "positions_angstrom": {"In": [[6.299, 7.849, 5.848], [0.221, 0.71, 5.578], [10.306, 4.145, 6.621], [5.318, 6.181, 0.297], [6.058, 9.369, 2.33], [1.465, 3.661, 3.645], [3.013, 2.171, 6.176], [9.319, 4.058, 2.826], [3.504, 9.762, 4.921], [6.721, 4.205, 5.704], [8.963, 6.444, 0.193], [3.206, 0.87, 2.628], [8.739, 9.207, 8.071], [0.97, 1.929, 9.073], [8.693, 9.724, 4.733], [5.095, 0.435, 7.751], [10.968, 6.612, 3.692], [7.273, 0.115, 10.256], [3.744, 6.63, 3.556], [9.509, 1.01, 1.914]], "O": [[4.043, 2.391, 7.939], [5.003, 0.024, 3.353], [9.698, 4.376, 0.339], [7.226, 8.33, 3.971], [7.609, 3.862, 9.298], [3.545, 6.487, 1.443], [6.29, 7.406, 7.955], [8.32, 2.276, 3.089], [10.842, 2.024, 10.858], [4.4, 8.52, 6.424], [5.667, 2.794, 4.43], [10.886, 8.833, 8.514], [11.012, 2.809, 2.304], [1.631, 3.8, 6.063], [6.965, 10.628, 8.119], [7.882, 4.843, 4.092], [7.117, 6.237, 10.327], [5.45, 2.144, 1.738], [8.853, 9.647, 10.128], [9.634, 10.63, 6.598], [3.39, 4.582, 4.023], [1.083, 7.793, 2.415], [4.332, 7.725, 10.13], [2.139, 7.884, 8.157], [10.752, 4.703, 4.398], [1.993, 1.716, 4.347], [1.957, 6.792, 4.731], [6.583, 7.501, 1.536], [8.223, 1.586, 0.336], [4.499, 8.498, 3.583], [9.325, 6.618, 9.049], [1.525, 9.884, 5.879], [9.104, 6.24, 2.304], [3.032, 2.902, 1.959], [5.907, 4.867, 7.531], [9.772, 2.237, 5.968], [3.642, 10.132, 8.695], [3.292, 0.482, 0.508], [8.895, 1.217, 8.809], [5.54, 1.476, 9.795], [8.428, 5.051, 6.743], [1.482, 1.058, 7.273], [7.38, 0.32, 5.228], [0.302, 5.997, 7.088], [10.367, 0.075, 3.797], [1.085, 5.201, 1.858], [2.283, 10.191, 3.196], [5.68, 10.017, 0.277], [2.237, 2.956, 10.419], [1.018, 10.871, 9.519], [1.996, 8.868, 0.026], [6.654, 2.309, 7.062], [1.329, 5.686, 10.197], [10.636, 3.51, 8.65], [7.716, 10.72, 2.571], [8.261, 8.312, 6.344], [4.868, 4.093, 10.423], [5.854, 5.107, 2.102], [5.691, 6.132, 4.718], [4.123, 0.408, 5.961], [10.795, 7.603, 10.989], [10.27, 8.486, 4.112], [10.734, 10.41, 1.295], [3.584, 5.71, 7.581]], "Sn": [[7.132, 6.431, 3.153], [0.687, 3.749, 0.512], [0.308, 6.856, 8.884], [8.283, 1.124, 6.908], [4.773, 3.674, 2.863], [1.675, 9.884, 7.858], [10.869, 9.607, 10.527], [4.103, 2.33, 0.084], [4.218, 7.504, 8.157], [5.719, 3.285, 8.711], [0.44, 9.605, 2.985], [9.145, 2.821, 9.999], [7.553, 5.797, 8.397], [1.725, 6.924, 0.742], [3.799, 9.709, 10.68], [2.129, 5.704, 6.347], [6.674, 1.198, 3.504]]}}, "structure_relaxed_by_dft": {"cubic_cell_side_angstrom": 11.011, "positions_angstrom": {"In": [[6.285, 7.803, 5.848], [0.219, 0.713, 5.562], [10.285, 4.139, 6.593], [5.301, 6.164, 0.294], [6.045, 9.345, 2.31], [1.452, 3.656, 3.636], [3.033, 2.164, 6.136], [9.291, 4.058, 2.783], [3.493, 9.725, 4.887], [6.719, 4.18, 5.682], [8.911, 6.484, 0.215], [3.176, 0.876, 2.611], [8.715, 9.133, 8.071], [1.0, 1.947, 9.032], [8.667, 9.69, 4.737], [5.099, 0.421, 7.726], [10.936, 6.592, 3.703], [7.267, 0.11, 10.245], [3.721, 6.609, 3.561], [9.489, 1.009, 1.924]], "O": [[4.026, 2.383, 7.918], [4.979, 0.033, 3.317], [9.667, 4.396, 0.34], [7.189, 8.32, 3.963], [7.599, 3.846, 9.24], [3.532, 6.434, 1.445], [6.265, 7.405, 7.962], [8.296, 2.279, 3.1], [10.835, 2.028, 10.816], [4.36, 8.445, 6.37], [5.628, 2.78, 4.426], [10.865, 8.821, 8.486], [10.986, 2.796, 2.286], [1.628, 3.78, 6.068], [6.964, 10.575, 8.1], [7.862, 4.825, 4.072], [7.094, 6.195, 10.302], [5.465, 2.161, 1.716], [8.84, 9.622, 10.125], [9.615, 10.586, 6.594], [3.38, 4.556, 4.029], [1.1, 7.771, 2.44], [4.312, 7.707, 10.124], [2.127, 7.868, 8.158], [10.711, 4.678, 4.392], [1.984, 1.714, 4.328], [1.95, 6.764, 4.748], [6.611, 7.483, 1.509], [8.212, 1.597, 0.347], [4.451, 8.482, 3.503], [9.28, 6.666, 9.015], [1.516, 9.842, 5.843], [9.096, 6.252, 2.317], [3.026, 2.91, 1.937], [5.885, 4.868, 7.493], [9.741, 2.226, 5.967], [3.653, 10.079, 8.66], [3.282, 0.488, 0.496], [8.864, 1.219, 8.801], [5.542, 1.47, 9.768], [8.413, 5.051, 6.718], [1.494, 1.056, 7.238], [7.357, 0.315, 5.209], [0.306, 5.985, 7.076], [10.328, 0.079, 3.79], [1.073, 5.194, 1.875], [2.262, 10.176, 3.18], [5.671, 9.984, 0.263], [2.254, 2.972, 10.381], [1.041, 10.857, 9.492], [1.986, 8.852, 0.049], [6.636, 2.295, 7.033], [1.3, 5.661, 10.192], [10.613, 3.518, 8.624], [7.698, 10.694, 2.534], [8.249, 8.254, 6.33], [4.87, 4.094, 10.39], [5.855, 5.096, 2.091], [5.666, 6.112, 4.701], [4.116, 0.382, 5.944], [10.763, 7.596, 10.982], [10.232, 8.459, 4.112], [10.704, 10.378, 1.299], [3.554, 5.679, 7.652]], "Sn": [[7.117, 6.423, 3.148], [0.692, 3.76, 0.499], [0.299, 6.842, 8.869], [8.267, 1.105, 6.9], [4.763, 3.673, 2.853], [1.665, 9.862, 7.821], [10.861, 9.598, 10.501], [4.106, 2.331, 0.077], [4.197, 7.501, 8.15], [5.703, 3.282, 8.675], [0.43, 9.578, 2.989], [9.127, 2.825, 9.98], [7.534, 5.786, 8.373], [1.717, 6.91, 0.755], [3.782, 9.689, 10.654], [2.143, 5.676, 6.364], [6.653, 1.195, 3.482]]}}, "run_times": ["melt and quench on the learned potential PET-MAD-S 1.6, 5 runs (96 to 104 atoms): 7,774 to 12,470 s each on 4 vCPUs (AMD EPYC, Intel Xeon).", "r²SCAN+rVV10 relaxation in VASP, 6 runs (96 to 104 atoms): 460 to 1,731 s each on 16 vCPUs (AMD EPYC, Intel Xeon).", "r²SCAN response to a field in VASP, 4 runs (101 to 104 atoms): 1,465 to 3,174 s each on 16 vCPUs (AMD EPYC, Intel Xeon).", "r²SCAN+rVV10 force constants in VASP, 4 runs (101 to 104 atoms): 945 to 1,502 s each on 16 vCPUs (AMD EPYC, Intel Xeon).", "r²SCAN+rVV10 elastic constants in VASP, 6 runs (96 to 104 atoms): 1,116 to 2,320 s each on 16 vCPUs (AMD EPYC, Intel Xeon).", "HSE06 levels in VASP, 4 runs (101 to 104 atoms): 271 to 405 s each on 16 vCPUs (AMD EPYC, Intel Xeon).", "r²SCAN optical spectrum in VASP, 4 runs (101 to 104 atoms): 1,442 to 2,953 s each on 16 vCPUs (AMD EPYC, Intel Xeon).", "melt and quench on the learned potential PET-MAD-S 1.6 (with VASP's single points, to correct its pressure) (104 atoms): 5,689 s on 16 vCPUs (AMD EPYC)."]}